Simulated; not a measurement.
{"title": "On LiF(100), one Li atom takes 1 OCH₃ in exchange for the surface's halide", "sort": "ligand exchange", "process": "A model of a step in thermal atomic layer etching. Materials and reagents are varied systematically, so this pair needn't be a known or workable etch.", "surface": "LiF(100). The reacting atom is one of the top Li atoms, chosen for its low coordination. It starts with 5 F as neighbours, of which no F is terminal.", "notation": "Each energy is that of its equation's right side less the left, so it's negative where energy is released. What isn't in square brackets is a gas.", "series": [{"series": "On fluorides and fluorinated surfaces, a metal atom takes 1 OCH₃ in exchange for the surface's halide", "what_changes": "the surface", "here": "LiF(100)"}, {"series": "On LiF(100), one Li atom takes 1 of an anionic ligand in exchange for the surface's halide", "what_changes": "the ligand", "here": "OCH₃"}, {"series": "On fluorides and fluorinated surfaces, a metal atom takes as many OCH₃ as its valence", "what_changes": "the surface", "here": "LiF(100)"}], "method": {"slab": "The slab was cut from the crystal, at r²SCAN+rVV10's lattice, as a stoichiometric and nonpolar one whose ending the learned potential PET-MAD chose. Both its sides were relaxed in r²SCAN+rVV10 before its lowest atoms were held. For this record DFT relaxed all but the 60 held atoms of the slab's 150 (Li₇₅F₇₅), in a periodic cell of 11.58 by 11.58 Å at 118° (1.18 nm²) that is 27.5 Å high.", "dft": "Plane-wave PAW DFT in our DFT code, with a cutoff of 570 eV (around which the plane waves fade out), the Γ point alone, Gaussian smearing of 0.02 eV and a dipole correction. Each gas is one molecule in a box, at the same cutoff. Structures were converged on r²SCAN+rVV10's own forces, to 0.03 eV/Å unless a doubt says otherwise, by our optimiser, in which a learned potential only chooses the next point. Each energy is then a single point with a search for lower electronic states, magnetic ones included. The values in HSE06-D3(BJ), rev-vdW-DF2, RPBE and ωB97M-V are such single points on r²SCAN+rVV10's structures, and not those methods' own minima or saddles. RPBE has no dispersion term, so can put a state that dispersion binds, as it does a large adsorbed molecule, far too high.", "search": "Each changed surface was searched with the potential PET-MAD-S 1.6, learned from r²SCAN without spin, with D3(BJ) added, in 144 to 480 relaxations from random starts, short hot dynamics, ligands placed anew and hops of anions. Only forms in which every ligand is whole and bonded to the reacting atom, and no other metal atom has moved by over 1.6 Å, were counted. Those counts include a deeper search, from new starts and with more moves of anions, for the surface without its Li atom and 1 F. The vacancy was also searched without the limit on moves, which gained 0.1 eV at most. Molecules' shapes and spins were searched with the learned potential OrbMol-v2. DFT relaxed the lowest one or few of each, and its own lowest is given. A lower form may exist.", "crystal": "The bulk crystal is LiF in the space group Fm-3m, relaxed in r²SCAN+rVV10, with a 9×9×9 mesh of k-points."}, "known_errors": ["This sort missed our check against the temperatures at which chlorosilanes and TiCl₄ begin to etch fluoride powders, which tests only an order. Over 17 cases, the energy of an atom's whole removal from one flat face in r²SCAN+rVV10 put 28 of 38 like pairs (74%) in the measured order, where the mark was 75% and chance gives 50%. Those cases rest on seven slabs, and no other ligand or sort of surface was tested.", "A search with twice the effort and another seed led DFT to a form of one of the changed surfaces over 0.1 eV lower in 11 of 46 repeated cases (by up to 1.33 eV). Those repeats were made without any deeper search. On halides, slabs with 1.5 to 2.1 times the atoms changed 12 cases' energies by 0.076 eV on average (2.1% of their mean size), and by at most 0.22. VASP, on the same structures and where it found the same total moments, changed 26 cases' energies by 0.035 eV on average (1.3% of their mean size), and by at most 0.18. A finer k-mesh changed 24 cases' energies by 0.007 eV on average (0.2% of their mean size), and by at most 0.08.", "With two or more ligands on the atom, one search alone can miss a far lower form. ", "Molecules and crystals passed our check of the changes between like cases, against measured or tabulated enthalpies, which include the vibrations that these energies lack. r²SCAN+rVV10's mean errors, with their shares of the enthalpies' mean size, were 0.17 eV (5%) for 19 sublimations of halides, 0.10 eV (9%) for 13 gaseous dimers and adducts, 0.31 eV (33%) for 9 gas reactions that each exchange two to four F for Cl (half of it from InF₃ alone) and 0.33 eV (35%) for 4 reactions that form gaseous acetylacetonates. In the first two groups its values mostly lie above the enthalpies. On r²SCAN+rVV10's structures the four shares were 4, 8, 50 and 52% in HSE06-D3(BJ); 11, 10, 39 and 46% in rev-vdW-DF2; 43, 42, 41 and 53% in RPBE; 4, 5, 35 and 24% in ωB97M-V.", "Energies are electronic ones, extrapolated to no smearing, with no zero-point, thermal or entropy terms and no spin–orbit coupling. They hold for this slab and coverage, and the slab's size wasn't varied for this case.", "These are differences between minima. No barrier was calculated, nor any decomposition of the ligands, and each gas is the one written molecule, though some would condense or form larger ones."], "values": [{"quantity": "energy to take up the last ligand from its acid", "definition": "[the starting surface] + CH₃OH → [the surface with 1 OCH₃ on its Li atom and 1 F fewer] + HF", "eV": {"r²SCAN+rVV10": 1.02, "HSE06-D3(BJ)": 0.89, "rev-vdW-DF2": 1.02, "RPBE": 1.26, "ωB97M-V": 1.0}, "agreement": "The 4 methods with dispersion agree on the sign, and span 0.13 eV, or 13% of r²SCAN+rVV10's value. RPBE, without dispersion, has the same sign as r²SCAN+rVV10."}, {"quantity": "energy for the atom to leave with its ligands", "definition": "[the surface with 1 OCH₃ on its Li atom and 1 F fewer] → [the surface without its Li atom and 1 F] + Li(OCH₃)", "eV": {"r²SCAN+rVV10": 3.89, "HSE06-D3(BJ)": 4.04, "rev-vdW-DF2": 3.47, "RPBE": 2.71, "ωB97M-V": 3.8}, "agreement": "The 4 methods with dispersion agree on the sign, and span 0.57 eV, or 15% of r²SCAN+rVV10's value. RPBE, without dispersion, has the same sign as r²SCAN+rVV10."}, {"quantity": "energy for the atom to leave as its plain halide", "definition": "[the starting surface] → [the surface without its Li atom and 1 F] + LiF", "eV": {"r²SCAN+rVV10": 4.18, "HSE06-D3(BJ)": 4.22, "rev-vdW-DF2": 3.79, "RPBE": 3.25, "ωB97M-V": 4.07}, "agreement": "The 4 methods with dispersion agree on the sign, and span 0.43 eV, or 10% of r²SCAN+rVV10's value. RPBE, without dispersion, has the same sign as r²SCAN+rVV10."}, {"quantity": "energy of the whole removal from this site", "definition": "[the starting surface] + CH₃OH → [the surface without its Li atom and 1 F] + Li(OCH₃) + HF", "eV": {"r²SCAN+rVV10": 4.9, "HSE06-D3(BJ)": 4.93, "rev-vdW-DF2": 4.49, "RPBE": 3.97, "ωB97M-V": 4.8}, "agreement": "The 4 methods with dispersion agree on the sign, and span 0.44 eV, or 9% of r²SCAN+rVV10's value. RPBE, without dispersion, has the same sign as r²SCAN+rVV10."}, {"quantity": "energy of the whole removal from the bulk crystal", "definition": "[one Li atom's share of the bulk crystal] + CH₃OH → Li(OCH₃) + HF", "eV": {"r²SCAN+rVV10": 3.74, "HSE06-D3(BJ)": 3.82, "rev-vdW-DF2": 3.43, "RPBE": 3.06, "ωB97M-V": 3.66}, "agreement": "The 4 methods with dispersion agree on the sign, and span 0.39 eV, or 10% of r²SCAN+rVV10's value. RPBE, without dispersion, has the same sign as r²SCAN+rVV10."}, {"quantity": "energy to take up the last ligand from another reagent", "definition": "[the starting surface] + Si(CH₃)₃(OCH₃) → [the surface with 1 OCH₃ on its Li atom and 1 F fewer] + SiF(CH₃)₃", "eV": {"r²SCAN+rVV10": 0.47, "HSE06-D3(BJ)": 0.38, "rev-vdW-DF2": 0.51, "RPBE": 0.65, "ωB97M-V": 0.49}, "agreement": "The 4 methods with dispersion agree on the sign, and span 0.13 eV, or 28% of r²SCAN+rVV10's value. RPBE, without dispersion, has the same sign as r²SCAN+rVV10."}, {"quantity": "energy of the whole removal from this site by that reagent", "definition": "[the starting surface] + Si(CH₃)₃(OCH₃) → [the surface without its Li atom and 1 F] + Li(OCH₃) + SiF(CH₃)₃", "eV": {"r²SCAN+rVV10": 4.36, "HSE06-D3(BJ)": 4.42, "rev-vdW-DF2": 3.99, "RPBE": 3.36, "ωB97M-V": 4.29}, "agreement": "The 4 methods with dispersion agree on the sign, and span 0.43 eV, or 10% of r²SCAN+rVV10's value. RPBE, without dispersion, has the same sign as r²SCAN+rVV10."}], "states": {"about": "All of these are r²SCAN+rVV10's, unless a key names another method. An atom's number is its place in the cell, and a bonded neighbour is any atom within about 1.3 times the sum of the covalent radii. A slab's gap and edges are those of the whole thin slab at its k-points, surface states and underside included, so they aren't the material's own. Where a molecule has no bound empty level, its LUMO is a state of its box. The dipole is the whole cell's, and is positive where its positive end is on top. Numbers differ from state to state. Positions are those of the reacting atom, its ligands and their bonded neighbours, or of the atoms around a vacancy, with the vacuum along +z.", "each": [{"state": "the starting surface", "formula": "Li₇₅F₇₅", "bonded_neighbours_Å": {"Li52": "F110 1.95, F129 1.99, F124 1.99, F122 1.99, F123 1.99"}, "bonds_that_tie_it_to_the_surface_Å": {"Li52": [1.95, 1.99, 1.99, 1.99, 1.99]}, "bader_charges_e": {"Li52": 0.92}, "gap_eV": {"r²SCAN+rVV10": 7.77, "HSE06-D3(BJ)": 8.75}, "band_edges_from_the_vacuum_eV": {"r²SCAN+rVV10": {"highest_filled": -8.18, "lowest_empty": -0.41}, "HSE06-D3(BJ)": {"highest_filled": -9.27, "lowest_empty": -0.53}}, "dipole_e_Å": -0.02, "positions_Å": "Li52 5.80 5.79 13.93; F110 5.79 5.79 11.98; F122 6.81 7.50 13.99; F123 4.77 4.09 13.99; F124 7.50 4.77 13.99; F129 4.09 6.81 13.99"}, {"state": "the surface with 1 OCH₃ on its Li atom and 1 F fewer", "formula": "Li₇₅CH₃OF₇₄", "bonded_neighbours_Å": {"Li52": "F110 1.93, F128 1.97, F123 2.01, F122 2.01, O150 2.03"}, "bonds_that_tie_it_to_the_surface_Å": {"Li52": [1.93, 1.97, 2.01, 2.01]}, "ligands'_bonds_to_metal_atoms_Å": ["OCH₃: O150–Li46 2.02, O150–Li51 2.23, O150–Li52 2.03, O150–Li53 2.03, O150–Li74 2.02"], "rise_from_its_starting_place_Å": -0.01, "bader_charges_e": {"Li52": 0.91, "O150": -1.36, "sum over the ligands": -0.9}, "gap_eV": {"r²SCAN+rVV10": 5.7, "HSE06-D3(BJ)": 6.43}, "band_edges_from_the_vacuum_eV": {"r²SCAN+rVV10": {"highest_filled": -6.12, "lowest_empty": -0.42}, "HSE06-D3(BJ)": {"highest_filled": -6.98, "lowest_empty": -0.56}}, "dipole_e_Å": 0.01, "positions_Å": "Li46 9.21 3.74 13.92; Li51 7.50 4.77 11.99; Li52 5.78 5.80 13.92; Li53 6.46 3.05 13.92; Li74 8.53 6.49 13.92; F110 5.80 5.79 11.99; F122 6.81 7.53 13.98; F123 4.74 4.08 13.99; F128 4.09 6.81 13.99; O150 7.50 4.77 14.23; C151 7.56 4.79 15.63; H152 8.27 4.05 16.04; H153 7.87 5.77 16.04; H154 6.58 4.56 16.10"}, {"state": "CH₃OH", "formula": "CH₄O", "bonded_neighbours_Å": {"H1": "O2 0.96"}, "bader_charges_e": {"H1": 0.56, "O2": -1.11}}, {"state": "HF", "formula": "HF", "bonded_neighbours_Å": {"H1": "F2 0.92"}, "bader_charges_e": {"H1": 0.72, "F2": -0.72}}, {"state": "the surface without its Li atom and 1 F", "formula": "Li₇₄F₇₄", "other_starts_relaxed_by_dft_lie_higher_by_eV": [0.29, 0.37], "bonded_neighbours_Å": {"F109": "Li59 1.89, Li22 1.92, Li50 1.93, Li53 1.93, Li51 1.97", "F123": "Li46 1.85, Li73 1.90, Li52 1.90, Li51 1.93", "F121": "Li57 1.85, Li74 1.89, Li73 1.93, Li50 1.95", "F122": "Li61 1.85, Li55 1.89, Li52 1.93, Li53 1.96", "Li59": "F92 1.85, F109 1.89, F112 1.97, F111 1.97, F113 2.01", "Li57": "F130 1.83, F121 1.85, F111 1.93, F126 1.95", "Li61": "F129 1.83, F122 1.85, F112 1.93, F127 1.94", "Li60": "F132 1.81, F127 1.90, F126 1.90, F113 1.91"}, "gap_eV": {"r²SCAN+rVV10": 7.39, "HSE06-D3(BJ)": 8.46}, "dipole_e_Å": -0.04, "positions_Å": "Li57 5.30 8.70 13.92; Li59 4.14 6.78 11.80; Li60 2.19 7.95 13.91; Li61 3.00 4.86 13.92; F109 5.76 5.81 11.91; F121 6.83 7.66 14.01; F122 4.63 3.99 14.01; F123 7.63 4.69 14.00"}, {"state": "Li(OCH₃)", "formula": "LiCH₃O", "bonded_neighbours_Å": {"Li1": "O2 1.59"}, "bader_charges_e": {"Li1": 0.91, "O2": -1.44}, "homo_lumo_gap_eV": {"r²SCAN+rVV10": 3.67, "HSE06-D3(BJ)": 4.08}, "positions_Å": "Li1 6.57 7.14 9.44; O2 7.57 7.60 8.29; C3 8.44 7.99 7.30; H4 9.43 8.28 7.70; H5 8.62 7.20 6.56; H6 8.06 8.86 6.74"}, {"state": "LiF", "formula": "LiF", "bonded_neighbours_Å": {"Li1": "F2 1.57"}, "bader_charges_e": {"Li1": 0.93, "F2": -0.93}}, {"state": "Si(CH₃)₃(OCH₃)", "formula": "SiC₄H₁₂O", "bonded_neighbours_Å": {"Si1": "O14 1.65, C6 1.86, C10 1.87, C2 1.87"}, "bader_charges_e": {"Si1": 3.05, "C10": -0.73, "O14": -1.42}}, {"state": "SiF(CH₃)₃", "formula": "SiC₃H₉F", "bonded_neighbours_Å": {"Si1": "F2 1.61, C11 1.86, C3 1.86, C7 1.86"}, "bader_charges_e": {"Si1": 3.06, "F2": -0.88, "C11": -0.75}}]}, "run_times": ["r²SCAN+rVV10 relaxation in our DFT code, with the learned potential PET-MAD choosing the steps, 8 runs (148 to 154 atoms): 31 to 81 s each on 16 vCPUs (AMD EPYC).", "r²SCAN+rVV10 single point in our DFT code, with a search for lower electronic states, 8 runs (148 to 154 atoms): 37 to 59 s each on 16 vCPUs (AMD EPYC).", "search for low forms with the learned potential PET-MAD and D3(BJ), 5 runs (148 to 154 atoms): 1,523 to 4,570 s each on 16 vCPUs (AMD EPYC).", "search for low forms with the learned potential PET-MAD and D3(BJ) (150 atoms): 2,398 s on 32 vCPUs (AMD EPYC).", "rev-vdW-DF2 single point in our DFT code, with a search for lower electronic states, 4 runs (148 to 154 atoms): 28 to 59 s each on 16 vCPUs (AMD EPYC).", "RPBE single point in our DFT code, with a search for lower electronic states, 4 runs (148 to 154 atoms): 17 to 112 s each on 16 vCPUs (AMD EPYC, Intel Xeon).", "HSE06-D3(BJ) single point in our DFT code, with a search for lower electronic states, 3 runs (148 to 150 atoms): 11 to 21 s each on one H200.", "ωB97M-V single point in our DFT code, with a search for lower electronic states, 3 runs (148 to 150 atoms): 18 to 25 s each on one H200.", "HSE06-D3(BJ) single point in our DFT code, with a search for lower electronic states (154 atoms): 36 s on one H100.", "ωB97M-V single point in our DFT code, with a search for lower electronic states (154 atoms): 23 s on one H100.", "search for a molecule's low forms with the learned potential OrbMol-v2, 6 runs (2 to 18 atoms): 9 to 34 s each on 8 vCPUs (AMD EPYC, Intel Xeon).", "r²SCAN+rVV10 relaxation of a molecule in our DFT code, with the learned potential OrbMol-v2 choosing the steps, 6 runs (2 to 18 atoms): 12 to 29 s each on 16 vCPUs (AMD EPYC).", "r²SCAN+rVV10 single point of a molecule in our DFT code, with a search for lower electronic states, 6 runs (2 to 18 atoms): 32 to 127 s each on 8 vCPUs (AMD EPYC, Intel Xeon).", "rev-vdW-DF2 single point of a molecule in our DFT code, with a search for lower electronic states, 6 runs (2 to 18 atoms): 18 to 88 s each on 8 vCPUs (AMD EPYC, Intel Xeon).", "RPBE single point of a molecule in our DFT code, with a search for lower electronic states, 6 runs (2 to 18 atoms): 9 to 51 s each on 8 vCPUs (AMD EPYC, Intel Xeon).", "HSE06-D3(BJ) single point of a molecule in our DFT code, with a search for lower electronic states, 5 runs (2 to 14 atoms): 18 to 104 s each on 8 vCPUs (AMD EPYC, Intel Xeon).", "ωB97M-V single point of a molecule in our DFT code, with a search for lower electronic states, 4 runs (2 to 6 atoms): 49 to 284 s each on 8 vCPUs (AMD EPYC, Intel Xeon).", "HSE06-D3(BJ) single point of a molecule in our DFT code, with a search for lower electronic states (18 atoms): 10 s on one H200.", "ωB97M-V single point of a molecule in our DFT code, with a search for lower electronic states, 2 runs (14 to 18 atoms): 18 to 20 s each on one H200.", "a run of our DFT code that needed more memory (14 atoms): 55 s on 8 vCPUs (AMD EPYC).", "r²SCAN+rVV10 single point of the bulk crystal in our DFT code, with a search for lower electronic states (2 atoms): 3 s on 16 vCPUs (AMD EPYC).", "rev-vdW-DF2 single point of the bulk crystal in our DFT code, with a search for lower electronic states (2 atoms): 4 s on 16 vCPUs (AMD EPYC).", "RPBE single point of the bulk crystal in our DFT code, with a search for lower electronic states (2 atoms): 3 s on 16 vCPUs (AMD EPYC).", "HSE06-D3(BJ) single point of the bulk crystal in our DFT code, with a search for lower electronic states (2 atoms): 16 s on 16 vCPUs (AMD EPYC).", "ωB97M-V single point of the bulk crystal in our DFT code, with a search for lower electronic states (2 atoms): 17 s on one H200."]}